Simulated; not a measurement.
{"formula": "Ge", "space_group": "Fd-3m", "property": "sound speeds, the Debye temperature, and rough estimates of the thermal conductivity", "method": {"name": "Christoffel's equation for sound, starting from the crystal as relaxed in vdW-DF2", "program": "VASP 6.6.1", "run_in": "vdW-DF2", "by_quantity": ["Debye temperature, longitudinal speed of sound, transverse speed of sound: vdW-DF2, from the elastic constants"], "in_general": "The elastic constants, from strained cells in the ground state's own method, give the speeds and the Debye temperature. Cahill's model gives the conductivity of a glass, and Slack's formula a rough one for the crystal, with no scattering calculated and the anharmonicity guessed from Poisson's ratio. In our test on 51 measured crystals, with r²SCAN's elastic constants, Slack's was typically off by a factor of 2.6, either way. The ground state's own program gives the stresses. Our own scripts fit the elastic constants to them, and apply the published formulas."}, "structure": {"origin_choice": 2, "cell": {"a": 5.961}, "sites": [["Ge", "8a", 0.125, 0.125, 0.125]], "relaxed_in": "vdW-DF2", "starting_structure": "a measured one from the Crystallography Open Database"}, "values": {"longitudinal_sound_speed_of_a_polycrystal_in_km/s": 4.39, "shear_sound_speed_of_a_polycrystal_in_km/s": 2.74, "Debye_mean_of_the_sound_speeds_in_km/s": 3.01, "highest_sound_speed_in_any_direction_in_km/s": 4.62, "lowest_sound_speed_in_any_direction_in_km/s": 2.39, "acoustic_impedance_of_a_polycrystal_in_MRayl": 20.0, "Debye_temperature_from_the_elastic_constants_in_K": 300, "least_lattice_thermal_conductivity_at_300_K_by_Cahill's_model_in_W/(m_K)": 0.58, "lattice_thermal_conductivity_at_300_K_by_Slack's_formula_in_W/(m_K)": null}, "notes_on_the_results": {"notes": ["Sound, from the elastic constants by VASP's vdW-DF2: in a polycrystal 4.39 km/s lengthwise and 2.74 in shear, from a bulk modulus of 42.2 GPa, a shear modulus of 34.2 GPa and a density of 4.56 g/cm³. Its acoustic impedance is 20.0 MRayl.", "The three waves' speeds in km/s are 4.11, 3.01 and 3.01 along a. Over all directions they range from 2.39 to 4.62.", "Debye temperature: 300 K, from a mean speed of 3.01 km/s, which is over the single crystal's directions and weights the slowest waves most.", "Cahill's model gives 0.58 W/(m K) at 300 K for the conductivity that its lattice would have as a glass, which is roughly the least that it could have.", "In vdW-DF2 it is a metal, whose electrons carry and scatter heat, so Slack's estimate is left out."]}, "run_times": {"this_calculation": ["The learned potential PET-OMat, finite-difference Hessian to precondition DFT's relaxation, 2 runs (2 atoms): 8 s each on 4 vCPUs (AMD EPYC).", "VASP, vdW-DF2 relaxation in a fixed cell for the elastic constants, 2 runs (2 atoms, 19×19×19 k-mesh, 3 steps): 2.5 to 3.7 min each on 16 vCPUs.", "Together these used 1.7 vCPU-hours."]}}